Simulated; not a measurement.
{"formula": "Fe(H2PO4)3", "space_group": "R-3c", "property": "magnetic ground state among collinear orders", "method": {"name": "r²SCAN+U (U = 2.5 eV on Fe)", "program": "dft", "known_error": "On oxides and halides with a U in our tests, it told rightly whether a magnet has a net moment or is an antiferromagnet in 158 of 184, missed measured ordered moments by 0.3 μB on average, and gave an order to 10 of 11 that really have none. Its competing phases and elements may have used one too. Put on one zero, their energies agreed within 0.13 meV per atom in nine of ten, but about one magnetic run in fifty ended in another state."}, "notes": ["The moments are spins alone, and a site's is that within a sphere whose radius is about 0.4 of its atom's shortest bond.", "A label such as O2 counts that element's sites, in the structure's order.", "In our tests on oxides, the gap in r²SCAN with a U missed measured ones by 0.5 eV on average, and was about as often too wide as too narrow."], "caution": "Some of these results are doubtful; see the notes after them.", "values": {"magnetic_order": "antiferromagnetic", "kind_of_order_is_decided_in_this_method": true, "net_moment_μB_per_formula_unit": 0.0, "site_moments_μB": {"Fe": [4.1, -4.1], "O2": [0.06, -0.06]}, "list_of_orders": [{"order": "the ground state's order (spins opposed in all of the Fe–Fe pairs at 6.46 Å)", "energy_meV_per_magnetic_atom": -25}, {"order": "spins opposed in 2/3 of the Fe–Fe pairs at 6.46 Å", "energy_meV_per_magnetic_atom": -16.6}, {"order": "spins opposed in half of the Fe–Fe pairs at 6.46 Å", "energy_meV_per_magnetic_atom": -12.6}, {"order": "spins opposed in 1/3 of the Fe–Fe pairs at 6.46 Å", "energy_meV_per_magnetic_atom": -8.3}, {"order": "parallel spins", "energy_meV_per_magnetic_atom": 0}]}, "structure": {"cell": {"a": 9.043, "c": 22.833}, "sites": [["Fe", "6b", 0, 0, 0], ["H", "36f", 0.1398, 0.2626, 0.386], ["P", "18e", 0.4537, 0, 0.25], ["O", "36f", 0.0634, 0.4235, 0.5369], ["O", "36f", 0.0546, 0.2017, 0.0516]], "relaxed_in": "r²SCAN+U (U = 2.5 eV on Fe)", "starting_structure": "a calculated one from the Materials Project"}, "ground_state": {"method": "r²SCAN+U", "program": "dft", "energy_above_hull_meV_per_atom": 22}, "notes_on_the_results": {"notes": ["By their coarse meshes of k-points, the list's energies can be several meV off.", "The crystal's relaxation moved far from the starting structure.", "Spins are opposed in all of the Fe–Fe pairs at 6.46 Å and in none at 9.04 Å. The spins form alternating (001) layers, 3.8 Å apart. With its spins parallel, the net moment is 5.00 μB per formula unit, which counts the spin outside the spheres too.", "This is the lowest state found from nine collinear starts. The list's distances and energies, per Fe, are from rougher runs with fewer k-points, on the structure relaxed from parallel spins. With the full k-points, and relaxed only where that promised a gain, this state lies 25 meV per Fe below parallel spins. Relaxing this order promised next to no gain, so its structure is the one to which the parallel start relaxed. The list leaves out the state without moments, which lies at +3094."]}}